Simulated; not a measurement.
{"formula": "Ca3Bi2", "space_group": "P-3m1", "property": "effective masses", "method": {"name": "r²SCAN+rVV10 without spin–orbit coupling or phonons, as the bare bands' conductivity masses, averaged over each edge's carriers at 300 K", "program": "The DFT code and BoltzTraP2 26.3.1", "known_error": "Without spin–orbit coupling, masses in compounds of Tl, Pb, Bi, Po or At can be far off, and in our tests on two lead chalcogenides were about four times the measured ones or more."}, "notes": ["A carrier's mass is the harmonic mean over directions.", "The distance to the next band is the least at one k-point, among the states within 0.1 eV of the edge.", "Spin–orbit coupling on its heavy atoms can change the masses markedly.", "The remaining notes are on the crystal's structure and ground state.", "Without spin–orbit coupling, the gap in r²SCAN+rVV10 of a compound of Pb, Bi or Po can be far wider than the real one, as it is in PbTe and Bi₂Te₃.", "With spin–orbit coupling a gap in r²SCAN+rVV10 is usually too narrow, so it needn't be nearer the real one than the gap without."], "caution": "Some of these results are doubtful; see the notes after them.", "values": {"electron_mass_mₑ": 0.64, "electron_masses_by_direction_mₑ": {"in the ab plane": 0.71, "along c": 0.54}, "electron_density_of_states_mass_mₑ": 1.1, "effective_density_of_conduction_states_at_300_K_per_cm3": 3e+19, "conduction_bottom_at": "K", "distance_to_the_next_conduction_band_eV": 0.6, "hole_mass_mₑ": 0.32, "hole_masses_by_direction_mₑ": {"in the ab plane": 1.3, "along c": 0.13}, "hole_density_of_states_mass_mₑ": 0.6, "effective_density_of_valence_states_at_300_K_per_cm3": 1.2e+19, "valence_top_at": "Γ", "distance_to_the_next_valence_band_eV": 0.84}, "structure": {"cell": {"a": 5.206, "c": 7.456}, "sites": [["Ca", "1a", 0, 0, 0], ["Ca", "2d", "1/3", "2/3", 0.3376], ["Bi", "2d", "1/3", "2/3", 0.7802]], "relaxed_in": "r²SCAN+rVV10", "starting_structure": "a calculated one from the Open Quantum Materials Database"}, "ground_state": {"method": "r²SCAN+rVV10", "program": "dft", "energy_above_hull_meV_per_atom": 27, "magnetic_order": "none"}, "notes_on_the_results": {"notes": ["HSE06 puts the conduction bottom at Γ, so the electrons' masses may differ from these.", "Spin–orbit coupling may invert these bands, which would make these masses false.", "The remaining notes are on the crystal's structure and ground state.", "The crystal lies 27 meV per atom above another structure of this formula, one from our own calculations in space group Pnma."]}, "run_times": {"this_property": ["r²SCAN+rVV10 single point with band energies, 2 runs (5 atoms, 75 k-points): 8 s (bands at 50 k-points) and 53 s (bands at 130 k-points) on 4 vCPUs (AMD EPYC).", "r²SCAN+rVV10 single point with band energies, 4 runs (5 atoms, 75 k-points): from 6 s (bands at 201 k-points) to 8 s (bands at 320 k-points) on 16 vCPUs (AMD EPYC), summing to 28 s.", "BoltzTraP2, band interpolation and Boltzmann transport (5 atoms, 2 bands, 567 irreducible k-points): 45 s on 4 vCPUs (AMD EPYC).", "Together these used 15 vCPU-minutes."]}}